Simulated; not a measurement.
{"formula": "YbY2S4", "space_group": "I-42d", "property": "refractive index and optical absorption", "method": {"name": "r²SCAN by independent particles, moved to HSE06's gap, without excitons, local fields, phonons or spin–orbit coupling", "program": "dft", "known_error": "We have no test on compounds of ytterbium, and in our tests on 54 other crystals with direct gaps over 1.2 eV, it missed the refractive index measured below the gap by 3% on average."}, "notes": ["The onsets share the error of HSE06's gap. In our tests on two compounds of divalent ytterbium, HSE06's gap without spin–orbit coupling was 0.3 and 0.85 eV narrower than the measured one.", "HSE06 puts ytterbium's filled 4f levels too high, so a gap that starts from them is too narrow, and far too narrow with the coupling.", "The remaining notes are on the crystal's structure and ground state.", "r²SCAN binds trivalent Yb too weakly, by about 0.6 eV for each Yb atom beyond its usual error, and divalent YbCl₂ by 0.4, in our tests against measurement.", "r²SCAN puts ytterbium's filled 4f states too high, so the real gap may be much wider than r²SCAN's.", "The ground state's two gaps alone don't show whether spin–orbit coupling has inverted the bands.", "With spin–orbit coupling a gap in r²SCAN is usually too narrow, unless the bands are inverted, so it needn't be nearer the real one than the gap without."], "caution": "Some of these results are doubtful; see the notes after them.", "structure": {"cell": {"a": 8.348, "c": 8.332}, "sites": [["Yb", "4a", 0, 0, 0], ["Y", "8d", 0.3727, 0.25, 0.125], ["S", "16e", 0.0703, 0.1802, 0.3083]], "relaxed_in": "r²SCAN", "starting_structure": "a calculated one from the Alexandria database"}, "values": {"refractive_index_at_long_wavelengths": 2.75, "electronic_permittivity": 7.58, "refractive_index_at_589_nm": 3.4, "refractive_index_at_589_nm_by_polarisation": {"across c": 3.27, "along c": 3.63}, "birefringence_at_long_wavelengths": 0.049, "birefringence_at_589_nm": 0.36, "abbe_number": null, "onset_of_direct_absorption_at_1_per_μm_eV": 1.76, "onset_above_band_gap_eV": 0.03, "onset_of_direct_absorption_at_10_per_μm_eV": 2.1, "direct_absorption_at_589_nm_per_μm": 10, "efficiency_of_an_ideal_solar_cell_0.5_μm_thick_by_direct_absorption_percent": 27.4}, "ground_state": {"method": "r²SCAN", "program": "dft", "energy_above_hull_meV_per_atom": 34, "magnetic_order": "none"}, "notes_on_the_results": {"notes": ["The shift to HSE06's gap, of 1.36 eV, is probably set by d or f levels. It would then be false for the other transitions, and this spectrum far from the real one.", "Every transition is moved up by 1.36 eV, which makes the least direct gap 1.74 eV, as in HSE06. That is also its band gap.", "The transition across r²SCAN's least direct gap, at Γ, is weak: its Kane energy 2|p|²/m is 0.03 eV, as a mean over polarisations (0.05 across c and 0.00 along c). Several states lie at each end, and the Kane energy is summed over those at one end. The first transition at that point whose mean Kane energy is 1 eV or more lies 2.91 eV higher.", "The polarisations' onsets lie close together: their spread, from where one reaches 1 per μm to where all do, is 0.05 eV.", "Up to 9 eV, the mean ε₂, smoothed by 0.1 eV, has peaks of 6.8 at 2.5 eV, 2.0 at 3.3 eV, 9.1 at 5.4 eV and 10 at 6.4 eV.", "Light of 589 nm lies above the direct gap, so the index there is the real part of a complex one, which we haven't tested and which can change fast with the wavelength. The mean index doesn't rise from 656 nm to 486, where it is 3.28 and 2.77, so it has no Abbe number.", "Sunlight (AM1.5G) offers 21.5 mA/cm² above the band gap of 1.74 eV, of which a film 500 nm thick on a mirror, with no reflection at its front, absorbs 20.7. With only the radiative loss of a perfect absorber with that gap, a film's efficiency would be 27.4%. That is as uncertain as the absorption near the edge.", "The shift exceeds the gap that it corrects, so the strength of the absorption near the edge is uncertain. r²SCAN misplaces the f levels of Yb, so the transitions from or to them are unreliable.", "Spin–orbit coupling, which is left out, narrows the least direct gap by 0.53 eV, and may move the onsets by as much. A solar cell's efficiency could be far from this one.", "The remaining notes are on the crystal's structure and ground state.", "Another structure of this formula, one built by analogy in space group Pnma, lies 32 meV per atom below the crystal."]}, "run_times": {"this_property": ["HSE06 single point (14 atoms, 4×4×4 k-mesh): 87 s on 16 vCPUs (Intel Xeon).", "r²SCAN single point with independent-particle optics (14 atoms, 5×5×5 k-mesh, 156 bands, k·p interpolation between the k-points): 88 s on 4 vCPUs (Intel Xeon).", "r²SCAN single point with independent-particle optics (14 atoms, 5×5×5 k-mesh, 1 k-point for the optics, 48 empty bands): 50 s on 4 vCPUs (Intel Xeon).", "Together these used 32 vCPU-minutes."]}}